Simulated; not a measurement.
{"material": "amorphous HfSiO₄", "defect": "Sb in place of Si", "method": "These results are calculated by density functional theory, in the hybrid HSE06 unless a key names another functional. The film is modelled by 6 periodic cells, with no surface, which were chosen from 8 for a low energy, a wide gap and few dangling bonds. First the learned potential PET-MAD-S 1.6 quenched them from the melt at about 70 K/ps, with springs to keep hot anions from pairing. r²SCAN then aged each by keeping whichever of over 100 local disturbances lowered it, and r²SCAN+rVV10 relaxed it to zero stress. Plain r²SCAN then relaxed its atoms once more. Each site is a random Si atom of a cell. The film only relaxes about the defect, and isn't melted or annealed with it, so an impurity that was there during growth may be bonded otherwise. Our plane-wave PAW DFT code relaxed each charge at fixed volume and spin, first in r²SCAN (500 eV) from distorted starts and from the neighbouring charges' structures, and then in HSE06 (450 eV) from the best of those, at Γ. Spin–orbit coupling and zero-point motion are left out. Charged cells have Kumagai and Oba's correction, and vertical levels that of Gake et al., both in our own code, with the film's dielectric constants from perturbation theory in r²SCAN, at Γ in one to three of its cells.", "known_error": "In our tests, mostly on vacancies, H and main-group guests in oxides and nitrides, a site's thermodynamic level in HSE06 moved by 0.05 eV in VASP at the same structures (root mean square), by 0.2 in a cell four times as large, and by 0.2 with 60% more starts, which moved a mean of six sites by 0.1. Most hardly moved, and a few by 1 eV or more. Those starts moved HSE06's vertical levels by 0.4 eV, and formation energies in both HSE06 and r²SCAN by 0.2, apart from two sites in Si₃N₄. Where we compared them, HSE06's gaps of such cells lay from about 1.5 eV under measured ones (SiO₂ and AlN) to about 1 over (Nb₂O₅), so whether a level near an edge is in a real film's gap isn't settled.", "check_against_measurements": "In HSE06, eleven vertical levels in amorphous oxides were 0.9 eV from measured absorption, photoemission and detrapping energies (root mean square), which misses our bar of 0.6, though an absorption also has the attraction that these leave out. The error in a change was 1.2 eV, against 2.1 for predicting none. HSE06's thermodynamic levels in two silicate glasses failed against redox potentials in melts: under 80% of pairs were in order, and changes were worse than predicting none. A melt compensates each charge and these cells don't, and the errors follow the defect's charge, by about 1 eV for each unit.", "definitions": "A level is the Fermi level at which two relaxed charges are equal in energy, whatever barrier lies between them. A vertical level keeps the atoms of its first charge, and has no attraction between electron and hole. Each method's edges are its own highest filled and lowest empty levels of the same cell with nothing added. They can be tail states, and they and the film's own traps can lie on the miscoordinated atoms that a fast quench leaves. U is the level at which a charge gains an electron less that at which it loses one. It is given only at sites where every carrier is on or beside the defect, and the spin on the Sb changes in both steps with no bond between anions made or broken, so its mean needn't be the difference of the mean levels. A carrier counts as spread if under about half of it lies in a sphere of 15 atoms' volume. So small a cell can't hold a shallow, hydrogen-like state. A state with no unpaired electron is spin-restricted. Each method has its own state of each charge, which is the lowest that it found, except that one with a spread carrier has to be 0.7 eV lower to count, and one with a carrier trapped elsewhere 0.5 eV. Charges that weren't tried can be lower, as the film itself can trap further carriers. A bond is any contact within 0.45 Å of the covalent radii's sum that no third atom bridges at over 80°. Formation energies have the Fermi level at the method's own valence edge, and exchange atoms with rhombohedral Sb and Si. They leave out what the glass itself gained, where undoing the defect shows a gain. If the Sb held all the change, its formal valence would be the charge plus 4. An atom's spin or share is that in its Voronoi cell.", "charges_tried": ["+1", "0", "−1"], "site": "1 of 6", "place_angstrom": [4.61, 0.39, 5.17], "bonds_of_the_Si_that_was_there_in_r2scan": "O at 1.61, O at 1.61, O at 1.62, O at 1.70 Å", "the_host_cells_atoms_by_number_of_bonds_in_r2scan": {"Hf": {"5": 2, "6": 12, "7": 2, "8": 2}, "O": {"2": 36, "3": 31, "4": 5}, "Si": {"4": 17, "5": 1}}, "structure_before_relaxing_made_from_the_r2scan_host": {"lattice_angstrom": [[11.572, 0.355, 0.356], [0.357, 11.033, -0.283], [0.352, -0.285, 11.253]], "positions_angstrom": {"Hf1": [3.25, 3.2, 6.67], "Hf2": [8.77, 5.44, 6.01], "Hf3": [0.59, 6.2, 6.61], "Hf4": [2.67, 8.62, 6.15], "Hf5": [2.84, 6.57, 9.41], "Hf6": [0.67, 9.71, -0.12], "Hf7": [3.5, 2.41, 3.36], "Hf8": [0.32, 1.63, 1.77], "Hf9": [6.57, 3.13, 6.55], "Hf10": [3.47, 0.75, 0.31], "Hf11": [0.49, 3.52, 4.79], "Hf12": [5.27, 6.72, 6.67], "Hf13": [10.59, 7.65, 10.1], "Hf14": [1.68, 0.74, 9.2], "Hf15": [11.48, 4.37, 10.07], "Hf16": [1.31, 0.48, 5.88], "Hf17": [6.05, 4.79, 9.26], "Hf18": [9.54, 1.51, 6.75], "O19": [0.95, 11.45, 3.17], "O20": [2.25, 2.2, 5.0], "O21": [1.36, 9.3, 1.7], "O22": [9.23, 7.22, 6.86], "O23": [10.44, 0.63, 1.52], "O24": [2.72, 4.37, 1.02], "O25": [3.57, 7.61, -0.39], "O26": [12.03, 2.6, 9.55], "O27": [6.79, 7.86, 6.3], "O28": [2.51, 6.87, 7.48], "O29": [1.27, 7.74, 10.05], "O30": [8.77, 8.81, 4.76], "O31": [7.35, 1.3, 6.93], "O32": [4.82, 6.25, 8.56], "O33": [0.79, 5.78, 1.98], "O34": [4.19, 7.6, 5.08], "O35": [7.98, 6.93, 1.69], "O36": [8.7, 7.55, 10.51], "O37": [-0.24, 2.93, 3.08], "O38": [8.14, 6.01, 4.29], "O39": [10.87, 5.4, 5.78], "O40": [4.35, 8.7, 7.47], "O41": [11.38, 2.32, 6.17], "O42": [5.96, 10.83, 7.88], "O43": [2.33, 1.64, 7.45], "O44": [4.88, 3.63, 7.69], "O45": [1.59, -0.82, 7.57], "O46": [10.54, 9.04, 8.75], "O47": [7.94, 2.31, 10.97], "O48": [0.63, 8.27, 6.69], "O49": [7.37, 4.51, 2.29], "O50": [1.61, 0.21, 11.35], "O51": [9.88, 5.38, 2.55], "O52": [4.13, 5.16, 5.46], "O53": [1.75, 9.58, 4.54], "O54": [8.53, -0.8, 2.84], "O55": [9.13, 0.39, 5.13], "O56": [3.86, 10.68, 9.33], "O57": [8.26, 9.83, 7.06], "O58": [7.31, 3.33, 8.68], "O59": [2.26, 4.65, 9.83], "O60": [8.8, 3.46, 6.42], "O61": [4.78, 4.02, 10.45], "O62": [3.35, 6.24, 2.9], "O63": [3.01, 2.12, 10.37], "O64": [1.59, 4.37, 6.51], "O65": [11.44, 6.11, 8.83], "O66": [4.05, 9.95, 0.64], "O67": [9.31, 1.62, 8.73], "O68": [11.15, 5.99, 11.46], "O69": [11.04, 9.53, 3.81], "O70": [12.18, 10.65, 9.55], "O71": [4.76, 1.98, 5.74], "O72": [7.08, 1.96, 2.25], "O73": [11.33, 11.1, 6.94], "O74": [7.05, 5.64, 10.69], "O75": [2.15, 4.15, 3.54], "O76": [9.59, 4.01, 9.84], "O77": [5.38, 1.24, 0.36], "O78": [3.33, -0.32, 5.83], "O79": [6.33, 10.63, 5.29], "O80": [10.3, 9.41, 0.4], "O81": [6.86, 3.3, 4.59], "O82": [6.02, 8.14, 0.68], "O83": [4.99, 3.48, 2.77], "O84": [5.7, 8.91, 9.7], "O85": [4.37, 0.65, 3.6], "O86": [2.46, 1.77, 1.84], "O87": [7.9, 0.17, 0.53], "O88": [1.85, 6.72, 5.0], "O89": [11.48, 3.96, 0.87], "O90": [6.81, 5.27, 6.91], "Si91": [6.59, 3.31, 3.01], "Si92": [7.07, 10.86, 6.71], "Si93": [3.26, 3.67, 10.72], "Si94": [2.26, 5.2, 2.3], "Si95": [9.12, -0.37, 1.41], "Si96": [0.91, 9.81, 3.16], "Si97": [11.12, 5.43, 1.56], "Si98": [4.96, 9.76, 8.54], "Si99": [8.31, 8.41, 6.26], "Si100": [9.52, 10.05, 4.04], "Si101": [4.74, 8.7, -0.11], "Si102": [7.26, 7.19, 0.26], "Si103": [11.75, 9.94, 8.05], "Si104": [6.94, 1.49, 0.7], "Si105": [8.58, 2.77, 9.56], "Si106": [3.35, 6.29, 4.53], "Si107": [8.31, 5.74, 2.7], "Sb108": [4.61, 0.39, 5.17]}}, "gap_in_hse06_ev": 5.88, "gap_in_r2scan_ev": 4.72, "levels": [{"charges": "+1/0", "above_valence_edge_in_hse06_ev": 2.0, "below_conduction_edge_in_hse06_ev": 3.88, "above_valence_edge_in_r2scan_ev": 0.99}, {"charges": "0/−1", "above_valence_edge_in_hse06_ev": 0.96, "below_conduction_edge_in_hse06_ev": 4.92, "above_valence_edge_in_r2scan_ev": 0.29}, {"charges": "+1/−1", "above_valence_edge_in_hse06_ev": 1.48, "below_conduction_edge_in_hse06_ev": 4.4, "above_valence_edge_in_r2scan_ev": 0.64}], "vertical_levels": [{"from_charge": "+1", "to_charge": "0", "above_valence_edge_in_hse06_ev": 4.89, "below_conduction_edge_in_hse06_ev": 0.99}, {"from_charge": "0", "to_charge": "−1", "above_valence_edge_in_hse06_ev": 2.18, "below_conduction_edge_in_hse06_ev": 3.7}, {"from_charge": "−1", "to_charge": "0", "above_valence_edge_in_hse06_ev": 0.05, "below_conduction_edge_in_hse06_ev": 5.83}], "u_by_charge_in_hse06_ev": {"0": -1.04}, "states_in_hse06": [{"charge": "+1", "unpaired_electrons": 0, "lowest_of_the_charges_tried_at_fermi_levels": "below 1.48 eV", "formation_energy_in_r2scan_ev": 4.39, "correction_included_in_hse06_ev": 0.37, "bonds_of_the_added_Sb": "O at 1.83, O at 1.84, O at 1.86, O at 1.91 Å", "unpaired_electrons_tried_in_either_method": [0], "starts": {"HSE06": 1, "r²SCAN": 12}, "largest_force_ev_per_angstrom": 0.019, "relaxed_positions_of_atoms_that_moved_over_0.15_angstrom": {"Hf7": [3.43, 2.61, 3.21], "O42": [5.93, 10.77, 7.73], "O57": [8.37, 9.79, 7.16], "O79": [6.66, 10.46, 5.22], "O85": [4.35, 0.75, 3.27], "Si92": [7.2, 10.81, 6.76], "Sb108": [4.75, 0.31, 5.01]}}, {"charge": "0", "unpaired_electrons": 1, "carriers": "on or beside the defect", "formation_energy_in_r2scan_ev": 5.38, "bonds_of_the_added_Sb": "O at 1.89, O at 1.91, O at 1.93 Å", "atoms_with_most_spin": [{"atom": "Sb108", "spin": 0.38}, {"atom": "O85", "spin": 0.23, "from_the_added_atom_angstrom": 1.9, "bonds": "Sb at 1.91, Hf at 2.05 Å"}, {"atom": "O34", "spin": 0.16, "from_the_added_atom_angstrom": 2.6, "bonds": "Si at 1.84, Hf at 2.17, Hf at 2.20 Å"}], "unpaired_electrons_tried_in_either_method": [1], "starts": {"HSE06": 1, "r²SCAN": 14}, "largest_force_ev_per_angstrom": 0.031, "relaxed_positions_of_atoms_that_moved_over_0.15_angstrom": {"Hf1": [3.29, 3.33, 6.59], "Hf3": [0.46, 6.19, 6.7], "Hf4": [2.5, 8.55, 6.32], "Hf7": [3.88, 1.82, 3.74], "Hf8": [0.54, 1.6, 1.83], "Hf13": [10.6, 7.62, 10.26], "Hf14": [1.81, 0.74, 9.1], "O20": [2.23, 2.34, 4.91], "O23": [10.6, 0.61, 1.58], "O24": [2.63, 4.29, 1.2], "O27": [6.75, 7.82, 6.11], "O28": [2.4, 6.86, 7.59], "O31": [7.3, 1.26, 6.79], "O34": [4.02, 7.69, 5.04], "O37": [0.08, 3.06, 3.01], "O42": [5.9, 10.81, 7.73], "O43": [2.42, 1.73, 7.38], "O45": [1.95, -0.64, 7.38], "O46": [10.35, 9.11, 8.97], "O48": [0.52, 8.33, 6.93], "O49": [7.09, 4.66, 2.29], "O51": [9.72, 5.13, 2.47], "O52": [4.04, 5.34, 5.53], "O59": [2.15, 4.64, 9.98], "O61": [4.64, 4.27, 10.54], "O62": [3.19, 6.48, 2.84], "O68": [11.03, 5.89, 11.49], "O70": [12.38, 10.55, 9.48], "O71": [4.78, 2.44, 5.53], "O72": [7.24, 2.07, 2.24], "O73": [11.35, 11.13, 7.1], "O75": [2.13, 4.7, 3.89], "O78": [3.38, 0.07, 5.0], "O79": [6.46, 10.42, 5.16], "O81": [7.03, 3.42, 4.58], "O83": [4.98, 3.19, 2.88], "O85": [5.0, 0.26, 3.02], "O86": [2.63, 1.59, 2.06], "O87": [8.04, 0.25, 0.57], "O88": [1.7, 6.86, 5.15], "Si93": [3.2, 3.7, 10.87], "Si97": [11.03, 5.29, 1.57], "Si103": [11.49, 9.94, 8.2], "Si106": [3.07, 6.22, 4.49], "Sb108": [4.7, -1.14, 4.29]}}, {"charge": "−1", "unpaired_electrons": 0, "carriers": "on or beside the defect", "lowest_of_the_charges_tried_at_fermi_levels": "above 1.48 eV", "formation_energy_in_r2scan_ev": 5.67, "correction_included_in_hse06_ev": -0.06, "bonds_of_the_added_Sb": "O at 1.95, O at 1.96, O at 2.02 Å", "unpaired_electrons_tried_in_either_method": [0, 2], "starts": {"HSE06": 1, "r²SCAN": 26}, "largest_force_ev_per_angstrom": 0.049, "relaxed_positions_of_atoms_that_moved_over_0.15_angstrom": {"Hf1": [3.3, 3.35, 6.6], "Hf3": [0.44, 6.17, 6.71], "Hf4": [2.47, 8.53, 6.3], "Hf7": [3.87, 1.92, 3.71], "Hf8": [0.53, 1.64, 1.81], "Hf10": [3.61, 0.84, 0.46], "Hf13": [10.61, 7.62, 10.26], "Hf14": [1.83, 0.73, 9.09], "Hf16": [1.51, 0.56, 5.74], "O20": [2.22, 2.39, 4.93], "O22": [9.09, 7.19, 6.82], "O23": [10.59, 0.63, 1.55], "O24": [2.62, 4.33, 1.2], "O27": [6.69, 7.83, 6.05], "O28": [2.37, 6.84, 7.6], "O31": [7.29, 1.28, 6.78], "O33": [0.64, 5.75, 1.98], "O34": [3.93, 7.57, 5.13], "O37": [0.02, 3.05, 3.04], "O42": [5.82, 10.81, 7.59], "O43": [2.44, 1.72, 7.38], "O45": [1.94, -0.63, 7.34], "O46": [10.33, 9.1, 8.98], "O47": [8.03, 2.43, 10.99], "O48": [0.51, 8.31, 6.95], "O49": [7.08, 4.71, 2.27], "O51": [9.71, 5.14, 2.46], "O52": [3.98, 5.25, 5.57], "O57": [8.12, 9.79, 6.96], "O59": [2.16, 4.64, 9.98], "O61": [4.65, 4.29, 10.56], "O62": [3.17, 6.47, 2.89], "O63": [3.11, 2.15, 10.5], "O64": [1.48, 4.41, 6.61], "O68": [11.04, 5.88, 11.5], "O70": [12.39, 10.54, 9.46], "O71": [4.78, 2.48, 5.52], "O72": [7.2, 2.13, 2.22], "O73": [11.25, 11.08, 7.1], "O75": [2.09, 4.68, 3.9], "O76": [9.63, 4.0, 9.68], "O77": [5.52, 1.32, 0.24], "O78": [3.38, 0.13, 4.85], "O79": [6.44, 10.55, 5.0], "O81": [7.04, 3.48, 4.57], "O83": [4.96, 3.33, 2.89], "O85": [4.93, 0.48, 2.83], "O86": [2.58, 1.7, 2.05], "O87": [8.03, 0.29, 0.56], "O88": [1.63, 6.83, 5.15], "Si92": [6.98, 10.84, 6.48], "Si93": [3.21, 3.71, 10.88], "Si94": [2.14, 5.31, 2.38], "Si97": [11.02, 5.29, 1.58], "Si103": [11.46, 9.92, 8.2], "Si106": [3.04, 6.19, 4.54], "Sb108": [4.74, -1.08, 3.99]}}]}